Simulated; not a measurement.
{"formula": "Na2Se", "space_group": "Fm-3m", "property": "relaxed structure and ground state", "method": {"name": "r²SCANh", "program": "dft", "in_general": "The crystal is relaxed with density functional theory in a plane-wave PAW code, using r²SCANh, a hybrid of r²SCAN with a tenth of exact exchange, with spin. DFT starts from a learned potential's guess (PET-MAD or PET-OMat) where that lies near the starting structure, and from the starting structure too where the guess goes far. A few collinear magnetic orders are tried wherever a moment survives, and the relaxation keeps the starting symmetry unless such an order lowers it. All this is at 0 K, for perfectly ordered crystals, without zero-point energy, spin–orbit coupling, a Hubbard U or long-range dispersion forces. Here r²SCAN relaxes each crystal first and searches its magnetic orders. r²SCANh then relaxes it again on a coarser k-mesh, and its energy is corrected to the usual mesh by the change that r²SCAN shows between the two. That leaves an error of about 2 meV per atom in an insulator, and up to 20 in a metal. Where both functionals give a crystal no moments and a gap of over 0.15 eV, and r²SCAN shows that the coarser mesh displaces its structure, that is corrected in the same way."}, "values": {"volume_Å3_per_atom": 25.98, "density_g_per_cm3": 2.66, "formation_energy_eV_per_atom": -1.289, "band_gap_eV": 3.18, "least_direct_gap_eV": 3.18, "magnetic_order": "none"}, "structure": {"cell": {"a": 6.781}, "sites": [["Na", "8c", 0.25, 0.25, 0.25], ["Se", "4a", 0, 0, 0]], "relaxed_in": "r²SCANh", "starting_structure": "a measured one from the Crystallography Open Database", "before_relaxation": {"space_group": "Fm-3m", "cell": {"a": 6.809}, "sites": [["Na", "8c", 0.25, 0.25, 0.25], ["Se", "4a", 0, 0, 0]]}}, "measured": ["Measured at an unlisted temperature: a = 6.809 Å (Zintl et al., Zeitschrift für Elektrochemie und angewandte physikalische Chemie 40, 588, 1934; COD 1011378). Cells that old were often given in kX units, and so may be 0.2% too short. The relaxed volume is 1.2% smaller."], "notes_on_the_results": {"notes": ["Relaxed Na₂Se: space group Fm-3m, 3 atoms in the primitive cell, 25.98 Å³ per atom, 2.66 g/cm³", "Neighbours: Na has 4 Se at 2.94 Å [NaSe₄ tetrahedron]. Se has 8 Na at 2.94 Å [SeNa₈ cube]. The shortest Na–Na distance is 3.39 Å.", "Formation energy: −1.289 eV per atom, from bcc Na (space group Im-3m) and trigonal Se (space group P3_121).", "Magnetism: no moments.", "r²SCAN had relaxed the crystal to 25.98 Å³ per atom.", "Band gap (r²SCANh): 3.18 eV, direct, at Γ. On this structure r²SCAN's gap is 2.67 eV, and direct."]}, "run_times": {"this_calculation": ["r²SCAN single point, 3 runs (3 atoms): from 2 s (8×8×8 k-mesh) to 4 s (5×5×5 k-mesh, spin-polarised) on 4 vCPUs (Intel Xeon), summing to 8 s.", "r²SCAN relaxation (3 atoms, 5×5×5 k-mesh, 3 steps): 4 s on 4 vCPUs (Intel Xeon).", "r²SCANh relaxation (3 atoms, 4×4×4 k-mesh, 2 steps): 8 s on 16 vCPUs (AMD EPYC).", "r²SCAN single point with band energies, 2 runs (3 atoms, 5×5×5 k-mesh): 3 s (bands at 47 k-points) and 3 s (bands at 9 k-points) on 4 vCPUs (Intel Xeon).", "r²SCANh single point with band energies (3 atoms, 5×5×5 k-mesh, bands at 1 k-point): 12 s on 16 vCPUs (AMD EPYC).", "Together these used 6.5 vCPU-minutes."]}}